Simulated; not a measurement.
{"formula": "Ba2Cu3Ge5", "space_group": "Ibam", "property": "orbital make-up of the electronic states", "method": {"name": "r²SCAN, with Löwdin's projections of the states", "program": "our DFT code", "known_error": "In our tests on 61 crystals, our DFT code and VASP agreed within 0.05 eV on a centre and 1 point on a share nine times in ten, but another choice of orbitals often changes a share by 10 to 60% of itself, and typically moves a centre by 0.1 eV, or by 0.3 for an early metal's d and 0.7 for a metal's p."}, "notes": ["Our DFT code projects the states on free atoms' orbitals, made orthogonal by Löwdin's method, and our own script averages over energy, so counts and shares are approximate.", "A shell's centre is the mean energy of the middle 80% of its filled states, over all its element's atoms, and its marks are the means around their 10% and 90% points. Its count includes its share of the bonds, so a formally empty shell has one too.", "Energies are from the Fermi level, and states are counted down to −12 eV, or −17 for Ba 5p, Ge 4s and Ge 4p. A shell may have gaps between its marks, so its centre is a mean and needn't be a level. Weight in a distant band can pull a mark far out, and the centre too.", "Densities of states are of both spins, and are converged to about 5%, except beside narrow peaks and in dips. Those at the Fermi level are averaged over about 0.1 eV, so beside a steep edge they take in its tail.", "The rest of the states lies in shells that aren't named, such as most elements' outer s, or in no orbital, as between the atoms. Most metals' empty p shells aren't projected on, so their neighbours' counts and shares take in part of that weight.", "The empty d shell of Ba is projected on for the shares, and not for the counts.", "The d shell of Ba is wide enough to take in part of the neighbours' states, so its weight at the Fermi level can be too high.", "These states are calculated without spin–orbit coupling, which would split Ba 5p."], "structure": {"cell": {"a": 10.431, "b": 12.573, "c": 6.232}, "sites": [["Ba", "8j", 0.2473, 0.375, 0], ["Cu", "4a", 0, 0, 0.25], ["Cu", "8j", 0.1186, 0.6281, 0], ["Ge", "4b", 0.5, 0, 0.25], ["Ge", "8g", 0, 0.2475, 0.25], ["Ge", "8j", 0.1319, 0.1187, 0]], "relaxed_in": "r²SCAN", "starting_structure": "a calculated one from the Alexandria database"}, "values": {"filled_shells": {"Ba 5p": {"electrons_per_atom": 6.0, "centre_eV": -13.37, "lower_mark_eV": -13.7, "upper_mark_eV": -11.6}, "Cu 3d": {"electrons_per_atom": 9.7, "centre_eV": -3.19, "lower_mark_eV": -3.9, "upper_mark_eV": -2.3}, "Ge 4s": {"electrons_per_atom": 1.6, "centre_eV": -8.32, "lower_mark_eV": -11.2, "upper_mark_eV": -3.2}, "Ge 4p": {"electrons_per_atom": 3.2, "centre_eV": -2.97, "lower_mark_eV": -7.9, "upper_mark_eV": -0.6}}, "states_at_the_fermi_level_per_eV_per_atom": 0.31, "mean_states_per_eV_per_atom_in_ranges_from_the_fermi_level": {"−1.5 to 0 eV": 0.43, "−0.3 to 0 eV": 0.32, "0 to 0.3 eV": 0.31, "0 to 1.5 eV": 0.28}, "shares_at_the_fermi_level_percent": {"Ge 4p": 55, "Ba 5d": 18, "Cu 3d": 10, "Ge 4s": 7, "the rest": 10}, "states_at_the_fermi_level_per_eV_per_atom_of_its_element": {"Ba 5d": 0.28, "Cu 3d": 0.11, "Ge 4s": 0.042, "Ge 4p": 0.34}}, "ground_state": {"method": "r²SCAN", "program": "our DFT code", "energy_above_hull_meV_per_atom": 51, "magnetic_order": "none"}, "notes_on_the_results": {"notes": ["Within 1.5 eV of the Fermi level the density of states, per eV and atom and averaged over about 0.1 eV, is highest (0.63) at the lower end of that range. Within 1.5 eV of the Fermi level it is lowest (0.21) at +0.95 eV."]}, "run_times": {"this_property": ["Our DFT code, r²SCAN single point with density of states, 2 runs (20 atoms, 7×7×7 k-mesh, 12×12×12 k-mesh for the density of states): 2.1 to 5.2 min each on 16 vCPUs.", "Of these, the runs added for the analysis of the shells (methods run: r²SCAN) used 83 vCPU-minutes.", "Of these, the runs added for the analysis of the Fermi level (methods run: r²SCAN) used 34 vCPU-minutes.", "A calculation may also rest on runs that weren't added for it."]}}